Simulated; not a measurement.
{"formula": "AgAlGeTe4", "space_group": "I-4", "property": "Bader charges", "method": {"name": "r²SCAN+rVV10, with Bader's analysis of the density", "program": "our DFT code", "known_error": "In our tests on over 100 crystals, our DFT code's and VASP's mean charges of an element differed by 0.01 e in the median, and by about 0.3 e at most, in perchlorates, where our DFT code's match a calculation with all the electrons."}, "notes": ["A Bader charge is not an oxidation state: in a salt it's usually smaller, and in an alloy it also counts how the atoms share the space.", "Our own script averages the atoms' charges, and gives any maximum of the density on a bond between two like atoms of a non-metal or metalloid to those atoms.", "The values leave out spin–orbit coupling.", "The remaining notes are on the crystal's structure and ground state.", "r²SCAN+rVV10 puts Cu's and Ag's filled d levels too high, so such a compound's gap is typically 0.6 to 1.1 eV too narrow, and can close.", "With spin–orbit coupling a gap in r²SCAN+rVV10 is usually too narrow, so it needn't be nearer the real one than the gap without."], "structure": {"cell": {"a": 6.124, "c": 11.541}, "sites": [["Ag", "2a", 0, 0, 0], ["Al", "2c", 0, 0.5, 0.25], ["Ge", "2b", 0, 0, 0.5], ["Te", "8g", 0.2221, 0.2534, 0.6381]], "relaxed_in": "r²SCAN+rVV10", "starting_structure": "a calculated one, made by putting other elements into a structure from the Materials Project or the Crystallography Open Database and relaxing it with the learned potential PET-OMat"}, "values": {"mean_charges_e": {"Ag": 0.12, "Al": 1.95, "Ge": 0.43, "Te": -0.63}, "mean_basin_volumes_Å3": {"Ag": 24.7, "Al": 8.9, "Ge": 20.6, "Te": 40.5}}, "ground_state": {"method": "r²SCAN+rVV10", "program": "our DFT code", "energy_above_hull_meV_per_atom": 0, "magnetic_order": "none"}, "run_times": {"this_property": ["Our DFT code, r²SCAN+rVV10 single point with Bader charges (7 atoms, 200 k-points): 32 s on 4 vCPUs (AMD EPYC)."]}}